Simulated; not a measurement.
{"formula": "LaMg2TaN4", "space_group": "Pmn2_1", "property": "refractive index and optical absorption", "method": {"name": "r²SCAN by independent particles, moved to HSE06's gap, without excitons, local fields, phonons or spin–orbit coupling", "program": "dft", "known_error": "In our tests on 54 crystals with direct gaps over 1.2 eV, it missed the refractive index measured below the gap by 3% on average, while Abbe numbers were about a quarter too high, and absorption near the edge was often only half the measured."}, "notes": ["r²SCAN misplaces the f levels of La, so the transitions from or to them are unreliable.", "The onsets share the error of HSE06's gap. In our tests on 150 semiconductors to which it gave 1 to 4 eV, HSE06 missed the measured gap by 0.3 eV on average, and was up to about 1 eV too narrow in ionic ones.", "The remaining notes are on the crystal's structure and ground state.", "The gap in r²SCAN is typically 20 to 30% too narrow, by our tests."], "values": {"refractive_index_at_long_wavelengths": 2.31, "electronic_permittivity": 5.33, "refractive_index_at_589_nm": 2.4, "refractive_index_at_589_nm_by_polarisation": {"along a": 2.44, "along b": 2.36, "along c": 2.38}, "birefringence_at_long_wavelengths": 0.073, "birefringence_at_589_nm": 0.082, "abbe_number": 21, "onset_of_direct_absorption_at_1_per_μm_eV": 4.16, "onset_above_band_gap_eV": 0.73, "onset_of_direct_absorption_at_10_per_μm_eV": 4.47, "direct_absorption_at_589_nm_per_μm": 0, "efficiency_of_an_ideal_solar_cell_0.5_μm_thick_by_direct_absorption_percent": 0.0}, "structure": {"cell": {"a": 7.399, "b": 5.925, "c": 5.478}, "sites": [["La", "2a", 0, 0.1785, 0], ["Mg", "4b", 0.2493, 0.3316, 0.4849], ["Ta", "2a", 0, 0.8061, 0.4801], ["N", "2a", 0, 0.1348, 0.5342], ["N", "2a", 0, 0.7853, 0.1264], ["N", "4b", 0.2159, 0.6612, 0.6066]], "relaxed_in": "r²SCAN", "starting_structure": "a calculated one from the Alexandria database"}, "ground_state": {"method": "r²SCAN", "program": "dft", "energy_above_hull_meV_per_atom": 15, "magnetic_order": "none"}, "notes_on_the_results": {"notes": ["Every transition is moved up by 0.67 eV, which makes the least direct gap 3.71 eV, as in HSE06. The band gap in HSE06 is 3.43 eV, and without phonons nothing is absorbed between the two.", "The transition across r²SCAN's least direct gap, at Γ, is forbidden or nearly so: its Kane energy 2|p|²/m is under 0.01 eV. The first transition at that point whose mean Kane energy is 1 eV or more lies 1.35 eV higher.", "Direct absorption that is under 1 per μm, but can still matter in a thick piece, begins at the least direct gap of 3.71 eV.", "Some polarisation reaches 1 per μm at 4.11 eV, and at 4.22 eV all of them do, a spread of 0.12 eV. By axis, it is first reached at 4.11 eV along a, 4.22 eV along b and 4.20 eV along c.", "Up to 11 eV, the mean ε₂, smoothed, has a peak of 9.0 at 6.9 eV."]}, "run_times": {"this_property": ["HSE06 single point with band energies (16 atoms, 54 k-points, bands at 6 k-points): 32 s on 16 vCPUs (AMD EPYC).", "r²SCAN single point with independent-particle optics, 2 runs (16 atoms, 72 k-points): 21 s (1 k-point for the optics, 61 empty bands) and 4.8 min (85 empty bands) on 4 vCPUs (AMD EPYC).", "Together these used 29 vCPU-minutes."]}}